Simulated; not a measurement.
{"formula": "Sc4RhIr3", "space_group": "I4/mmm", "property": "Mössbauer parameters", "of": {"nucleus": "193Ir"}, "method": {"name": "r²SCAN", "program": "dft", "known_error": "These runs use's own PAW data, which differ from the ground state's."}, "notes": ["Spin–orbit coupling is left out, which can move the gradients at and beside Ir. In our tests it moved some heavy elements' by next to nothing, and Bi's in Bi₂Se₃ by over half."], "caution": "Some of these results are doubtful; see the notes after them.", "structure": {"cell": {"a": 4.54, "c": 12.854}, "sites": [["Sc", "8g", 0, 0.5, 0.1246], ["Rh", "2a", 0, 0, 0], ["Ir", "2b", 0, 0, 0.5], ["Ir", "4e", 0, 0, 0.2498]], "relaxed_in": "r²SCAN", "starting_structure": "a calculated one from the Alexandria database"}, "values": {"sites": {"Ir1": {"isomer_shift_mm_per_s": 1.41, "quadrupole_splitting_mm_per_s": 0.14, "Vzz_1e21_V_per_m2": 0.94, "asymmetry": 0, "Vzz_axis": "along c"}, "Ir2": {"isomer_shift_mm_per_s": 1.12, "quadrupole_splitting_mm_per_s": -0.14}}, "mean_isomer_shift_mm_per_s": 1.22}, "ground_state": {"method": "r²SCAN", "program": "dft", "energy_above_hull_meV_per_atom": 2, "magnetic_order": "none"}, "notes_on_the_results": {"notes": ["The parameters are for atoms at rest. Velocities are for the γ ray of 73 keV. The splitting has the sign of eQVzz, for the ground level's tabulated quadrupole moment Q of +751 mb (Stone, IAEA, INDC(NDS)-0833, 2021). A site's number counts its element's sites in the structure's order.", "At Ir1, a coarser mesh of k-points changes the quadrupole splitting by 0.03 mm/s.", "At Ir2, a coarser mesh of k-points changes the quadrupole splitting by 0.05 mm/s.", "So its gradient, in 10²¹ V/m², isn't given as a value: Vzz = −0.94 along c and η = 0.", "By Löwdin's projections in the DFT code, Ir1's d orbitals hold 8.15 electrons, and dxy + dx²−y² − (dxz + dyz)/2 − dz² is +0.02, with z along the axis of Vzz; Ir2's d orbitals hold 8.12 electrons, and dxy + dx²−y² − (dxz + dyz)/2 − dz² is −0.02, with z along the axis of Vzz. These counts move charge from anions to cations, so they compare only between sites with like neighbours, and to about 0.03 electron. A positive imbalance makes Vzz more positive, but uneven p orbitals, which aren't counted, often outweigh it.", "The isomer shift is against Ir metal, from the density at the nucleus by a straight line that is fitted to the measured shifts of 7 sites. So few sites make the known error itself unsure, and five of them are complex ions, which we calculated in salts of our own choice."]}, "run_times": {"this_property": ["r²SCAN single point with electric field gradients (8 atoms, 3,087 k-points): 2.1 min on 4 vCPUs (Intel Xeon).", "r²SCAN single point with electric field gradients on a coarser k-mesh as a check (8 atoms, 1,600 k-points): 79 s on 4 vCPUs (Intel Xeon).", "r²SCAN single point (8 atoms, 800 k-points): 20 s on 4 vCPUs (AMD EPYC).", "Together these used 15 vCPU-minutes."]}}